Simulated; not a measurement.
{"formula": "RbCd4P3", "space_group": "R-3m", "property": "spin–orbit splittings at the band edges", "method": {"name": "r²SCAN with spin–orbit coupling", "program": "dft", "known_error": "In our tests on 11 semiconductors with no atom heavier than tellurium, r²SCAN's split-off energies were typically 5% under the measured ones (in Carrier and Wei, arXiv:cond-mat/0403409), while its gaps are usually too narrow, and its spin splittings have had only one test against measurement (Sakano et al., arXiv:1205.3005)."}, "notes": ["The bands, and so the gap, were made self-consistent with spin–orbit coupling, with no atom moved.", "The crystal has an inversion, which with time reversal keeps every level twofold, so no band's spins are split."], "caution": "The crystal's structure or ground state is in some doubt; see the notes after the results.", "structure": {"cell": {"a": 4.355, "c": 36.353}, "sites": [["Rb", "3a", 0, 0, 0], ["Cd", "6c", 0, 0, 0.1973], ["Cd", "6c", 0, 0, 0.4119], ["P", "3b", 0, 0, 0.5], ["P", "6c", 0, 0, 0.2681]], "relaxed_in": "r²SCAN+rVV10", "starting_structure": "a calculated one, made by putting other elements into a structure from the Materials Project or the Crystallography Open Database and relaxing it with the learned potential PET-OMat"}, "values": {"r²SCAN_gap_without_the_coupling_eV": 0.31, "r²SCAN_gap_with_the_coupling_eV": 0.29, "valence_top_at": "Γ", "conduction_bottom_at": "Γ", "valence_spin_splitting_meV": 0, "valence_spin_splitting_coefficient_α_eV_Å": 0, "conduction_spin_splitting_meV": 0, "conduction_spin_splitting_coefficient_α_eV_Å": 0}, "ground_state": {"method": "r²SCAN+rVV10", "program": "dft", "energy_above_hull_meV_per_atom": 0, "magnetic_order": "none"}, "notes_on_the_results": {"notes": ["Without the coupling, neither edge is a threefold level that lies clear of the other bands, so no split-off energy is given.", "The remaining notes are on the crystal's structure and ground state.", "Learned potentials relaxed some other structures of this formula and put them higher, and DFT didn't calculate them, so one may still be lower.", "In r²SCAN+rVV10, a gap as narrow as this crystal's is often half the real one, or less."]}, "run_times": {"this_property": ["r²SCAN single point, 2 runs (8 atoms): 8 s (64 k-points) and 8 s (196 k-points) on 4 vCPUs (Intel Xeon).", "r²SCAN single point with band energies, 2 runs (8 atoms, 121 k-points): 6 s (bands at 3 k-points) and 14 s (bands at 88 k-points) on 4 vCPUs (Intel Xeon 6975P-C).", "r²SCAN+SOC single point with band energies (8 atoms, 100 k-points, with a search for the band edges over many further k-points): 10 s on 16 vCPUs (Intel Xeon).", "Together these used 5.1 vCPU-minutes."]}}